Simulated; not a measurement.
{"formula": "BaEuZnS3", "space_group": "Cmcm", "property": "relaxed structure and formation energy", "method": {"name": "r²SCAN+rVV10", "program": "dft"}, "notes": ["A learned potential took the relaxation's first steps, and DFT finished it. No distortion of lower symmetry was looked for, except any that an order of spins or orbitals brings, so the crystal may be unstable against one.", "The hull is built from a list of measured and predicted phases of these elements, in the same method. Most of those were relaxed by a learned potential and then loosely by DFT, which in a few left the potential's cell as it was.", "A label such as S1 counts that element's sites, in the structure's order.", "Our list of phases has no other structure of this formula, so none was compared.", "r²SCAN can make the volume of a compound of divalent Eu 5% too small."], "caution": "Some of these results are doubtful; see the notes after them.", "values": {"formation_energy_eV_per_atom": -1.938, "energy_above_hull_meV_per_atom": 46, "cohesive_energy_eV_per_atom": 4.53, "band_gap_eV": 0.0, "states_at_fermi_level_per_eV_per_atom": 0.2, "unenhanced_sommerfeld_coefficient_mJ_per_K2_per_mol_of_atoms": 0.47, "density_g_per_cm3": 4.95, "volume_Å3_per_atom": 25.23, "magnetic_order": "antiferromagnetic", "kind_of_order_is_decided_in_this_method": false, "net_moment_μB_per_formula_unit": 0.0, "dimensions_of_bonding": 3, "is_polar": false, "nearest_neighbours_Å": {"Zn–S": 2.31, "Eu–S": 2.85, "Ba–S": 3.18}, "neighbours": {"Ba": "8 S (2 at 3.18, 4 at 3.21 and 2 at 3.85 Å) and 3 Zn (2 at 3.62 and 1 at 3.80 Å) [1 more S at 4.35 Å]", "Eu": "6 S (2 at 2.85 and 4 at 2.90 Å) [EuS₆ octahedron, angles 85 to 95°]", "Zn": "4 S (2 at 2.31 and 2 at 2.47 Å) [ZnS₄ tetrahedron]", "S1": "2 Zn at 2.47 Å (113° apart), 2 Eu at 2.85 Å and 2 Ba at 3.18 Å", "S2": "1 Zn at 2.31 Å, 2 Eu at 2.90 Å and 3 Ba (2 at 3.21 and 1 at 3.85 Å)"}, "shortest_distances_of_other_pairs_Å": {"Eu–Zn": 3.44}, "lowest_mixture_of_other_formulas": [{"formula": "Ba2ZnS3", "space_group": "Pnma", "share_of_atoms": 0.5, "formation_energy_eV_per_atom": -1.981, "structure_is_from": "the Materials Project"}, {"formula": "EuS", "space_group": "Fm-3m", "share_of_atoms": 0.333, "formation_energy_eV_per_atom": -2.493, "structure_is_from": "the Materials Project"}, {"formula": "ZnS", "space_group": "F-43m", "share_of_atoms": 0.167, "formation_energy_eV_per_atom": -0.973, "structure_is_from": "the Materials Project"}], "energy_above_that_mixture_meV_per_atom": 46}, "structure": {"cell": {"a": 4.116, "b": 13.557, "c": 10.85}, "sites": [["Ba", "4c", 0, 0.2558, 0.25], ["Eu", "4a", 0, 0, 0], ["Zn", "4c", 0, 0.5361, 0.25], ["S", "4c", 0, 0.9351, 0.25], ["S", "8f", 0, 0.3627, 0.5783]], "relaxed_in": "r²SCAN+rVV10", "before_relaxation": {"source": "a calculated one from the Open Quantum Materials Database", "space_group": "Cmcm", "cell": {"a": 4.12, "b": 13.795, "c": 10.861}, "sites": [["Ba", "4c", 0, 0.2539, 0.25], ["Eu", "4a", 0, 0, 0], ["Zn", "4c", 0, 0.5353, 0.25], ["S", "4c", 0, 0.9332, 0.25], ["S", "8f", 0, 0.365, 0.5774]]}}, "notes_on_the_results": {"notes": ["The states at the Fermi level are averaged over about 0.1 eV. Its bands overlap so little that this average may be what gives it most of them, so they and the Sommerfeld coefficient are only rough.", "Through its 8 S, Ba shares faces with 2 Ba, edges with 4 Ba, 6 Eu and 3 Zn, and corners with 4 Eu and 4 Zn. Through its 6 S, Eu shares edges with 6 Ba, 2 Eu and 4 Zn, and corners with 4 Ba and 2 Eu (Eu–S–Eu 144°). Through its 4 S, Zn shares edges with 3 Ba and 4 Eu, and corners with 4 Ba and 2 Zn (Zn–S–Zn 113°).", "The formation energy is relative to bcc Ba, distorted bcc Eu (antiferromagnetic in r²SCAN+rVV10), hcp Zn and orthorhombic S₈.", "The magnetic order is undecided, since the lowest states are too close to rank with confidence.", "It has no gap, as the valence and conduction bands overlap, by at least 0.03 eV. r²SCAN puts europium's filled 4f states too high, which often closes a gap. In that functional the crystal's electrons nearly fill whole bands, so the real one may well be a semiconductor.", "r²SCAN+rVV10 can choose the wrong magnetic order in a metal."], "on_the_method": {"known_error": "On compounds with a large volume per atom in our tests, it missed measured formation enthalpies by 0.06 eV per atom and volumes by 1.7% on average. Its competing phases and elements may have used any of our builds. Put on one zero, their energies agreed within 0.13 meV per atom in nine of ten, but about one magnetic run in fifty ended in another state."}}, "run_times": {"relaxation_and_ground_state": ["The learned potential PET-OMat, first guess at the structure, which DFT may not use (12 atoms): 8 s on 4 vCPUs (Intel Xeon).", "r²SCAN+rVV10 single point (12 atoms, 48 k-points, spin-polarised): 33 s on 4 vCPUs (Intel Xeon).", "r²SCAN+rVV10 single point, 15 runs (spin-polarised): from 6 s (12 atoms, 144 k-points, light settings) to 45 s (24 atoms, 72 k-points, light settings) on 16 vCPUs, summing to 4.9 min.", "r²SCAN+rVV10 relaxation (12 atoms, 144 k-points, spin-polarised, 5 steps): 30 s on 16 vCPUs (Intel Xeon).", "r²SCAN+rVV10 single point with band energies, 2 runs (12 atoms, 288 k-points, spin-polarised): 25 s (bands at 236 k-points) and 33 s (bands at 11 k-points) on 16 vCPUs.", "Together these used 1.7 vCPU-hours."]}}